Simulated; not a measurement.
{"formula": "CuAuGa2Te4", "space_group": "I-4", "property": "Raman spectrum", "method": {"name": "harmonic modes at Γ, from force constants by displacements in r²SCAN+rVV10, and Born charges and Raman tensors by perturbation theory in r²SCAN, with Placzek's formula for a powder's areas at 532 nm and 300 K, off resonance", "program": "The DFT code, with our own scripts for the modes, their symmetries and their areas", "known_error": "In our tests on 40 insulators, half of 110 measured Raman lines were met within 1.4%, and nine in ten within 7%."}, "notes": ["Strongest means of largest area. Widths aren't calculated, and a narrow line may stand taller.", "Only a few kinds of bond are examined in naming a mode's motion, so it may also stretch others.", "Copper's filled 3d levels lie too high in r²SCAN, which often makes the gap far too narrow, so the electrons' response may be several times too large.", "Stability away from Γ wasn't calculated.", "The values leave out spin–orbit coupling.", "The remaining notes are on the crystal's structure and ground state.", "The ground state's two gaps alone don't show whether spin–orbit coupling has inverted the bands.", "r²SCAN+rVV10 puts Cu's and Ag's filled d levels too high, so such a compound's gap is typically 0.6 to 1.1 eV too narrow, and can close.", "With spin–orbit coupling a gap in r²SCAN+rVV10 is usually too narrow, unless the bands are inverted, so it needn't be nearer the real one than the gap without."], "caution": "Some of these results are doubtful; see the notes after them.", "values": {"lines_allowed_by_symmetry": 15, "strongest_line_cm-1": null, "strongest_line_percent_of_area": null, "strongest_line_efficiency_1e-9_per_cm_per_sr": null, "total_efficiency_1e-9_per_cm_per_sr": null, "lines": [{"frequency_cm-1": 34, "symmetry": "E", "area_percent_of_strongest": null, "kinetic_energy_and_motion": "Au 47%, Te 35%"}, {"frequency_cm-1": 47, "symmetry": "B", "area_percent_of_strongest": null, "kinetic_energy_and_motion": "Au 56%, Te 27%, Ga 17%"}, {"frequency_cm-1": 70, "symmetry": "E", "area_percent_of_strongest": null, "kinetic_energy_and_motion": "Te 55%, Ga 32%"}, {"frequency_cm-1": 74, "symmetry": "B", "area_percent_of_strongest": null, "kinetic_energy_and_motion": "Te 47%, Cu 31%, Ga 21%"}, {"frequency_cm-1": 119, "symmetry": "E", "area_percent_of_strongest": null, "kinetic_energy_and_motion": "Te 47%, Au 26%, Cu 18%"}, {"frequency_cm-1": 131, "symmetry": "B", "area_percent_of_strongest": null, "kinetic_energy_and_motion": "Te 60%, Au 21%, Ga 16%"}, {"frequency_cm-1": 134, "symmetry": "A", "area_percent_of_strongest": null, "kinetic_energy_and_motion": "Te 100%"}, {"frequency_cm-1": 140, "symmetry": "A", "area_percent_of_strongest": null, "kinetic_energy_and_motion": "Te 100%"}, {"frequency_cm-1": 149, "symmetry": "A", "area_percent_of_strongest": null, "kinetic_energy_and_motion": "Te 100%"}, {"frequency_cm-1": 164, "symmetry": "E", "area_percent_of_strongest": null, "kinetic_energy_and_motion": "Cu 54%, Te 40%; stretches Cu–Te"}, {"frequency_cm-1": 166, "symmetry": "B", "area_percent_of_strongest": null, "kinetic_energy_and_motion": "Cu 58%, Te 37%; stretches Cu–Te"}, {"frequency_cm-1": 194, "symmetry": "B", "area_percent_of_strongest": null, "kinetic_energy_and_motion": "Ga 61%, Te 39%; stretches Ga–Te"}, {"frequency_cm-1": 197, "symmetry": "E", "area_percent_of_strongest": null, "kinetic_energy_and_motion": "Ga 61%, Te 39%; stretches Ga–Te"}, {"frequency_cm-1": 204, "symmetry": "E", "area_percent_of_strongest": null, "kinetic_energy_and_motion": "Ga 72%, Te 27%; stretches Ga–Te"}, {"frequency_cm-1": 213, "symmetry": "B", "area_percent_of_strongest": null, "kinetic_energy_and_motion": "Ga 67%, Te 33%; stretches Ga–Te"}], "optical_modes_by_where_symmetry_allows_them": {"Raman": "3A", "Raman and infrared": "6B + 6E"}, "mean_electronic_permittivity": 13.42}, "structure": {"cell": {"a": 6.107, "c": 12.09}, "sites": [["Cu", "2a", 0, 0, 0], ["Au", "2c", 0, 0.5, 0.25], ["Ga", "2b", 0, 0, 0.5], ["Ga", "2d", 0, 0.5, 0.75], ["Te", "8g", 0.2388, 0.2494, 0.8797]], "relaxed_in": "r²SCAN+rVV10", "starting_structure": "a calculated one from the Open Quantum Materials Database"}, "ground_state": {"method": "r²SCAN+rVV10", "program": "dft", "energy_above_hull_meV_per_atom": 22, "magnetic_order": "none"}, "notes_on_the_results": {"notes": ["In r²SCAN+rVV10 the least direct gap is only 0.37 eV, under our limit of 0.7 eV, below which a response of third order depends strongly on the gap, and may not be converged. So the lines' areas are unsettled, and nothing that rests on them counts as a value.", "Its lines under 50 cm⁻¹ aren't counted among the strongest, in the shares or in the efficiencies. They lie close to the laser's own line, and their areas go nearly as the inverse square of an unsure frequency. As calculated, and in percent of the strongest line above 50 cm⁻¹, those areas are 18 at 34 and 20 at 47 cm⁻¹.", "By the unsettled areas, the line of largest area above 50 cm⁻¹, at 134 cm⁻¹ and of symmetry A, has an efficiency of 36726 × 10⁻⁹ per cm and steradian, and 49% of the area of all the transverse lines above 50 cm⁻¹. Together, they have 74651 × 10⁻⁹ per cm and steradian.", "In the vibration at 134 cm⁻¹, with the largest move of an atom taken as 0.1 Å, the first-order changes of length include +0.08 Å for Cu–Te (2.56 Å long) and −0.09 to 0.00 Å for Ga–Te (2.63 to 2.65 Å long).", "With a least direct gap of only 0.37 eV in r²SCAN+rVV10, the Raman strengths are rough, and in our test a gap of 1.2 eV gave ZnO the wrong strongest line. They grow fast as a gap narrows, so any error in the gap shows in them, and a laser of 2.33 eV that is near the real gap, or above it, gives other strengths, by resonance.", "Polar modes are given at their transverse frequencies, with only the Raman area that is scattered within about 15 cm⁻¹ of those. Their longitudinal and oblique waves scatter at other frequencies, up to 218 cm⁻¹, and are left out of the lines, the total and the shares."]}, "run_times": {"this_property": ["r²SCAN+rVV10 finite-difference Γ-point phonons with their ground state (8 atoms, 200 k-points): 1.8 min on 16 vCPUs (AMD EPYC).", "r²SCAN DFPT permittivity and Born charges with their ground state (8 atoms, 200 k-points, further k-points of its own for the field's response): 1.8 min on 16 vCPUs (AMD EPYC).", "r²SCAN DFPT Raman tensors and χ⁽²⁾ with their ground state (8 atoms, 4×4×4 k-mesh, 7×7×7 k-mesh for the density and further k-points of its own for the field's response): 25 min on 16 vCPUs (AMD EPYC).", "Together these used 7.8 vCPU-hours."]}}